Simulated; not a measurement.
{"formula": "Cs2Na2BaF7", "space_group": "C2/m", "property": "plasma frequency and Fermi velocity", "method": {"name": "r²SCAN", "program": "The DFT code and BoltzTraP2 26.3.1", "known_error": "In our tests on 28 metals, its plasma frequencies missed the measured ones by 13% in the median and were mostly too high, most of all in the magnets Fe and FeSn, at 1.7 and 2.6 times the measured."}, "notes": ["BoltzTraP2 interpolated the bands from 1990 irreducible k-points. The sums over the Fermi surface are at 300 K, without spin–orbit coupling. The plasma frequency is Drude's, unscreened. All electrons are taken to have one mean free path λ, which isn't calculated. Correlations that make electrons heavier are left out.", "These are the figures of the magnetic order that is given, and can change much with that order.", "The remaining notes are on the crystal's structure and ground state.", "r²SCAN can give a metal moments that are too large, or that the real one lacks, and can choose the wrong order."], "caution": "Some of these results are doubtful; see the notes after them.", "structure": {"cell": {"a": 23.583, "b": 4.457, "c": 4.183, "beta": 96.83}, "sites": [["Cs", "4i", 0.1833, 0, 0.2019], ["Na", "4i", 0.4023, 0, 0.3641], ["Ba", "2a", 0, 0, 0], ["F", "2d", 0, 0.5, 0.5], ["F", "4i", 0.0799, 0, 0.6088], ["F", "4i", 0.3088, 0, 0.2891], ["F", "4i", 0.4346, 0, 0.8782]], "relaxed_in": "r²SCAN", "starting_structure": "a calculated one from the Alexandria database"}, "values": {"plasma_frequency_eV": 0.35, "rms_fermi_velocity_1e5_m_per_s": 0.55, "resistivity_times_mean_free_path_1e-16_ohm_m2": 306, "lowest_plasma_frequency_eV": 0.05, "highest_plasma_frequency_eV": 0.45, "resistivity_times_mean_free_path_along_best_axis_1e-16_ohm_m2": 207, "resistivity_times_mean_free_path_along_worst_axis_1e-16_ohm_m2": null, "spin_polarisation_of_current_percent": -60}, "ground_state": {"method": "r²SCAN", "program": "dft", "energy_above_hull_meV_per_atom": 39, "magnetic_order": "ferromagnetic", "kind_of_order_is_decided_in_this_method": false}, "notes_on_the_results": {"notes": ["The plasma frequency is 0.45 eV along b, 0.40 along c and 0.05 normal to the bc plane, with a root mean square of 0.35.", "The resistivity times λ is 207 × 10⁻¹⁶ Ω m² along b, 212 along c and 3800 normal to the bc plane, with a harmonic mean of 306. A product of over 999 isn't given as a value, since it is only rough, and the k-mesh's noise can make it far too low.", "The mean plasma frequency is 0.16 eV for the majority spin and 0.31 eV for the minority spin, which add in squares. In these sums the two spins have 0.03 and 0.25 states per eV and atom, with root-mean-square velocities of 0.73 and 0.52 × 10⁵ m/s. With one relaxation time, the current's spin polarisation is 60%, in favour of the minority spin.", "A plasma frequency under 0.2 eV may be mostly the k-mesh's noise.", "The remaining notes are on the crystal's structure and ground state.", "The crystal's relaxation began in space group I4/mmm with 12 atoms in the primitive cell, and didn't keep that symmetry.", "The magnetic order is undecided, since the lowest states are too close to rank with confidence.", "The ground state's Fermi level lies about 0.1 eV below a gap of about 6.8 eV, with 1 hole between them for every 12 atoms. The crystal's carriers and moments are those of holes in its anions' p bands. A functional without exact exchange spreads such holes too far, and so can a hybrid on the same symmetric structure. A real crystal would probably trap them, on single anions or in bonds between two, and not be a magnetic metal."]}, "run_times": {"this_property": ["r²SCAN single point with band energies, 9 runs (12 atoms, 432 k-points, spin-polarised): from 40 s (bands at 105 k-points) to 1.9 min (bands at 320 k-points) on 16 vCPUs (Intel Xeon), summing to 12 min.", "BoltzTraP2, band interpolation and Boltzmann transport, 4 runs (12 atoms, 13 bands): from 4 s (105 irreducible k-points) to 18 s (1,990 irreducible k-points) on 4 vCPUs (Intel Xeon), summing to 32 s.", "Together these used 3.1 vCPU-hours."]}}